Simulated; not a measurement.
{"formula": "C28H28N2O4", "space_group": "P-1", "property": "relaxed structure and formation energy", "method": {"name": "r²SCAN+rVV10", "program": "dft", "known_error": "On molecular and organic crystals with hydrogen in our tests, none with a Hubbard U, it put 14 formation energies 0.1 eV per atom below their measured enthalpies, and made volumes 5% too small, on average. Its competing phases and elements may have used any of our builds. Put on one zero, their energies agreed within 0.13 meV per atom in nine of ten, but about one magnetic run in fifty ended in another state."}, "notes": ["The hull is built from a list of measured and predicted phases of these elements, in the same method. Most of those were relaxed by a learned potential and then loosely by DFT, which in a few left the potential's cell as it was.", "The formation energy leaves out zero-point energy, which matters with so much hydrogen.", "The cohesive energy is relative to free atoms, and not to free molecules.", "An organic compound can lie far above the hull and still keep, since its bonds change only over high barriers.", "The groups are judged by their atoms' distances, and leave out bonds to metals.", "A label such as C1 counts that element's sites, in the structure's order.", "The formation energy is relative to graphite, H₂ molecules, O₂ molecules and N₂ molecules.", "Our list of phases has no other structure of this formula, so none was compared.", "In a crystal of molecules, the gap in r²SCAN+rVV10 was typically 35 to 45% narrower than by G₀W₀ in our tests."], "structure": {"cell": {"a": 6.847, "b": 8.317, "c": 10.509, "alpha": 107.76, "beta": 106.96, "gamma": 91.17}, "sites": [["C", "2i", 0.006, 0.3748, 0.2696], ["C", "2i", 0.009, 0.9209, 0.1545], ["C", "2i", 0.0648, 0.5717, 0.8494], ["C", "2i", 0.0714, 0.7485, 0.5633], ["C", "2i", 0.0835, 0.0361, 0.9784], ["C", "2i", 0.1397, 0.2624, 0.5064], ["C", "2i", 0.1407, 0.6988, 0.6858], ["C", "2i", 0.2158, 0.209, 0.6304], ["C", "2i", 0.2175, 0.3889, 0.3434], ["C", "2i", 0.2705, 0.5944, 0.9235], ["C", "2i", 0.2814, 0.3311, 0.4557], ["C", "2i", 0.3509, 0.7228, 0.7646], ["C", "2i", 0.4144, 0.6727, 0.882], ["C", "2i", 0.4408, 0.2024, 0.6918], ["H", "2i", 0.0474, 0.4876, 0.1187], ["H", "2i", 0.1051, 0.0311, 0.2391], ["H", "2i", 0.1025, 0.8158, 0.1369], ["H", "2i", 0.1688, 0.1504, 0.0634], ["H", "2i", 0.1385, 0.8288, 0.4305], ["H", "2i", 0.1932, 0.9445, 0.9609], ["H", "2i", 0.3287, 0.4435, 0.3083], ["H", "2i", 0.3233, 0.5534, 1.0151], ["H", "2i", 0.4448, 0.3387, 0.5076], ["H", "2i", 0.4605, 0.7834, 0.7321], ["H", "2i", 0.4677, 0.1382, 0.7702], ["H", "2i", 0.4249, 0.3037, 0.0548], ["H", "2i", 0.5045, 0.1359, 0.609], ["H", "2i", 0.5223, 0.3312, 0.7413], ["O", "2i", 0.1581, 0.1289, 0.804], ["O", "2i", 0.215, 0.8068, 0.52], ["N", "2i", 0.0791, 0.1706, 0.6827]], "relaxed_in": "r²SCAN+rVV10", "before_relaxation": {"source": "a measured one from the Crystallography Open Database", "space_group": "P-1", "cell": {"a": 6.959, "b": 8.66, "c": 10.596, "alpha": 105.84, "beta": 105.94, "gamma": 91.69}, "sites": [["C", "2i", 0.0024, 0.3762, 0.2706], ["C", "2i", 0.0112, 0.9251, 0.1562], ["C", "2i", 0.0661, 0.5711, 0.8475], ["C", "2i", 0.0732, 0.7467, 0.563], ["C", "2i", 0.0789, 0.0333, 0.9748], ["C", "2i", 0.131, 0.2656, 0.5058], ["C", "2i", 0.1397, 0.6961, 0.6838], ["C", "2i", 0.2042, 0.2123, 0.6298], ["C", "2i", 0.2088, 0.3912, 0.3435], ["C", "2i", 0.264, 0.5933, 0.9182], ["C", "2i", 0.2694, 0.3361, 0.4547], ["C", "2i", 0.3449, 0.7185, 0.7606], ["C", "2i", 0.4047, 0.6696, 0.8761], ["C", "2i", 0.4241, 0.2061, 0.6909], ["H", "2i", 0.0257, 0.4793, 0.123], ["H", "2i", 0.0923, 0.0189, 0.2259], ["H", "2i", 0.0966, 0.8396, 0.141], ["H", "2i", 0.154, 0.1295, 0.0449], ["H", "2i", 0.1665, 0.8326, 0.4519], ["H", "2i", 0.1723, 0.9541, 0.96], ["H", "2i", 0.3039, 0.4392, 0.3149], ["H", "2i", 0.3068, 0.5574, 0.9955], ["H", "2i", 0.4063, 0.3446, 0.4991], ["H", "2i", 0.44, 0.7668, 0.7321], ["H", "2i", 0.4422, 0.1499, 0.7592], ["H", "2i", 0.4603, 0.3128, 0.073], ["H", "2i", 0.4802, 0.1504, 0.6202], ["H", "2i", 0.4909, 0.3141, 0.7327], ["O", "2i", 0.1495, 0.1266, 0.8002], ["O", "2i", 0.2182, 0.8069, 0.5215], ["N", "2i", 0.0701, 0.1711, 0.6807]]}}, "values": {"formation_energy_eV_per_atom": -0.118, "energy_above_hull_meV_per_atom": 210, "cohesive_energy_eV_per_atom": 4.99, "band_gap_eV": 2.68, "gap_is_direct": false, "least_direct_gap_eV": 2.7, "density_g_per_cm3": 1.4, "volume_Å3_per_atom": 8.73, "magnetic_order": "none", "covalent_groups_of_non_metals_per_formula_unit": {"C28H28N2O4": 1}, "dimensions_of_bonding": 0, "is_polar": false, "nearest_neighbours_Å": {"H–O": 1.01, "C–H": 1.08, "C–N": 1.29, "C–O": 1.34, "C–C": 1.37, "O–N": 1.38}, "neighbours": {"C1, C6 and C7": "3 C at 1.40 to 1.46 Å", "C2": "2 H at 1.10 Å (109° apart), 1 O at 1.43 Å and 1 C at 1.51 Å (O–C–C 107°)", "C3, C9, C10, C11, C12 and C13": "1 H at 1.08 to 1.09 Å and 2 C at 1.37 to 1.42 Å (C–C–C 120 to 122°)", "C4": "1 O at 1.34 Å and 2 C at 1.40 and 1.42 Å", "C5": "2 H at 1.09 Å (107° apart) and 2 C at 1.51 and 1.52 Å (C–C–C 111°)", "C8": "1 N at 1.29 Å and 2 C at 1.46 and 1.50 Å", "C14": "3 H at 1.09 Å and 1 C at 1.50 Å", "H1, H2, H3, H4, H6, H7, H8, H9, H10, H11, H12, H13 and H14": "1 C at 1.08 to 1.10 Å", "H5": "1 O at 1.01 Å, facing 1 N at 1.61 Å (O–H···N 148°)", "O1": "1 N at 1.38 Å and 1 C at 1.43 Å (N–O–C 109°)", "O2": "1 H at 1.01 Å and 1 C at 1.34 Å", "N": "1 C at 1.29 Å and 1 O at 1.38 Å (C–N–O 115°)"}, "lowest_mixture_of_other_formulas": [{"formula": "C", "share_of_atoms": 0.395}, {"formula": "CH4", "space_group": "I-43m", "share_of_atoms": 0.282, "formation_energy_eV_per_atom": -0.258, "structure_is_from": "the Materials Project"}, {"formula": "NH3·H2O", "space_group": "Pbca", "share_of_atoms": 0.226, "formation_energy_eV_per_atom": -0.675}, {"formula": "H2O", "space_group": "R-3", "share_of_atoms": 0.097, "formation_energy_eV_per_atom": -1.067, "structure_is_from": "the Materials Project"}], "energy_above_that_mixture_meV_per_atom": 210}, "measured": ["Measured at 298 K: a = 6.959 Å, b = 8.660 Å, c = 10.596 Å, α = 105.84°, β = 105.94° and γ = 91.69° (Dong et al., Acta Crystallographica E, 2009; COD 2222038). The relaxed volume is 7.8% smaller. In the measured cell, the relaxed fractional coordinates put every atom but H within 0.12 Å of its measured place, and every H within 0.27 Å. A measured place of H is often rough, above all where it was found with X-rays, which hardly see H and put it too near the atom that it is bonded to."], "notes_on_the_results": {"notes": ["DFT reaches this structure both by itself and after a learned potential has taken the relaxation's first steps. No distortion of lower symmetry was looked for, except any that an order of spins or orbitals brings, so the crystal may be unstable against one.", "Its volume ends 8% smaller than in the measured structure from which it began. The calculation leaves out thermal and zero-point expansion.", "The strongest bonds, judged by their lengths, form separate C₂₈H₂₈O₄N₂ groups, and the shortest contact between those is H–H at 2.19 Å. Between atoms other than H it is C–O at 3.19 Å.", "No moments survive from a start with parallel spins.", "The band gap is indirect, from the zone-boundary point k = (0, 0, 0.5) to the zone-boundary point k = (0, 0.5, −0.5). The least direct gap lies at a point near k = (0.01, 0.13, −0.51). Here k is in the reciprocal axes of the conventional cell."]}, "run_times": {"relaxation_and_ground_state": ["The learned potential PET-MAD, first guess at the structure, which DFT may not use (62 atoms): 55 s on 4 vCPUs (AMD EPYC).", "r²SCAN+rVV10 single point, 2 runs (62 atoms, 16 k-points, spin-polarised): 11 to 13 s each on 16 vCPUs (AMD EPYC).", "r²SCAN+rVV10 relaxation, 4 runs (62 atoms): from 11 s (24 k-points, 2 steps) to 33 s (16 k-points, 14 steps) on 16 vCPUs (AMD EPYC), summing to 92 s.", "r²SCAN+rVV10 single point with band energies, 2 runs (62 atoms, 24 k-points): 17 s (bands at 44 k-points) and 27 s (bands at 94 k-points) on 16 vCPUs (AMD EPYC).", "Together these used 46 vCPU-minutes."]}}